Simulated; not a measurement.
{"formula": "MgMn3TiO8", "space_group": "Cm", "property": "electric field gradients and quadrupole couplings", "method": {"name": "r²SCAN+U (U = 1.7 eV on Mn and 1.4 eV on Ti)", "program": "dft", "known_error": "In our tests on 74 crystals, none a known magnet or with a U, 83 quadrupole couplings lay typically 10% from the measured ones, but small ones can be far off, and in four salts with nearly degenerate d orbitals Fe's Mössbauer splittings were mostly 1.6 to 3 times too large."}, "notes": ["The gradients are for atoms at rest. Vzz is the tensor's principal value of largest size. A coupling is the size of eQVzz/h, for the isotope's tabulated quadrupole moment Q (Stone, IAEA, INDC(NDS)-0833, 2021). A site's number counts its element's sites in the structure's order.", "The remaining notes are on the crystal's structure and ground state.", "In our tests on oxides, the gap in r²SCAN with a U missed measured ones by 0.5 eV on average, and was about as often too wide as too narrow.", "r²SCAN+U can choose the wrong magnetic order, or give one to a crystal that really has none."], "caution": "Some of these results are doubtful; see the notes after them.", "structure": {"cell": {"a": 10.506, "b": 5.764, "c": 5.779, "beta": 122.88}, "sites": [["Mg", "2a", 0, 0, 0], ["Mn", "2a", 0.366, 0, 0.6158], ["Mn", "4b", 0.1149, 0.2548, 0.618], ["Ti", "2a", 0.3658, 0, 0.1318], ["O", "2a", 0.1336, 0, 0.8582], ["O", "2a", 0.1399, 0, 0.4154], ["O", "2a", 0.5802, 0, 0.8067], ["O", "2a", 0.5901, 0, 0.377], ["O", "4b", 0.3641, 0.2175, 0.374], ["O", "4b", 0.3656, 0.2255, 0.8669]], "relaxed_in": "r²SCAN+U (U = 1.7 eV on Mn and 1.4 eV on Ti)", "starting_structure": "a calculated one from the Materials Project"}, "values": {"sites": {"Mg": {"Vzz_1e21_V_per_m2": 0.59, "asymmetry": 0.66, "isotope": "25Mg", "quadrupole_coupling_size_MHz": 2.86, "highest_NQR_line_MHz": 0.801}, "Mn1": {"Vzz_1e21_V_per_m2": 3.25, "asymmetry": 0.21, "Vzz_axis": "towards a neighbouring O", "isotope": "55Mn", "quadrupole_coupling_size_MHz": 26.0, "highest_NQR_line_MHz": 7.72}, "Mn2": {"Vzz_1e21_V_per_m2": 3.42, "asymmetry": 0.68, "isotope": "55Mn", "quadrupole_coupling_size_MHz": 27.3, "highest_NQR_line_MHz": 7.61}, "Ti": {"Vzz_1e21_V_per_m2": -5.12, "asymmetry": 0.74, "isotope": "49Ti", "quadrupole_coupling_size_MHz": 30.6, "highest_NQR_line_MHz": 6.17}, "O1": {"Vzz_1e21_V_per_m2": -2.17, "asymmetry": 0.87, "isotope": "17O", "quadrupole_coupling_size_MHz": 1.35, "highest_NQR_line_MHz": 0.363}, "O2": {"Vzz_1e21_V_per_m2": 2.79, "asymmetry": 0.73, "isotope": "17O", "quadrupole_coupling_size_MHz": 1.73, "highest_NQR_line_MHz": 0.477}, "O3": {"Vzz_1e21_V_per_m2": 5.21, "asymmetry": 0.81, "isotope": "17O", "quadrupole_coupling_size_MHz": 3.22, "highest_NQR_line_MHz": 0.88}, "O4": {"Vzz_1e21_V_per_m2": -4.42, "asymmetry": 0.43, "isotope": "17O", "quadrupole_coupling_size_MHz": 2.74, "highest_NQR_line_MHz": 0.794}, "O5": {"Vzz_1e21_V_per_m2": 6.57, "asymmetry": 0.39, "isotope": "17O", "quadrupole_coupling_size_MHz": 4.07, "highest_NQR_line_MHz": 1.19}, "O6": {"Vzz_1e21_V_per_m2": 4.61, "asymmetry": 0.32, "isotope": "17O", "quadrupole_coupling_size_MHz": 2.86, "highest_NQR_line_MHz": 0.841}}}, "ground_state": {"method": "r²SCAN+U", "program": "dft", "energy_above_hull_meV_per_atom": 92, "magnetic_order": "antiferromagnetic"}, "notes_on_the_results": {"notes": ["By Löwdin's projections, Mn1's d orbitals hold 4.98 electrons, and dxy + dx²−y² − (dxz + dyz)/2 − dz² is +0.06, with z along the axis of Vzz; Mn2's d orbitals hold 5.06 electrons, and dxy + dx²−y² − (dxz + dyz)/2 − dz² is +0.22, with z along the axis of Vzz. These counts move charge from anions to cations, so they compare only between sites with like neighbours, and to about 0.03 electron. A positive imbalance makes Vzz more positive, but uneven p orbitals, which aren't counted, often outweigh it.", "The gradients are those of the magnetic state, whose order, uneven filling of the orbitals or slight distortion can give a site a gradient or an asymmetry that the structure's symmetry forbids. Where it makes a site's atoms differ, the largest is given. Vzz runs from +4.45 to +4.61 at O6. An NQR line leaves out the hyperfine field of that order, which would split it.", "Where the asymmetry is near 1, Vzz's sign and axis say little.", "The remaining notes are on the crystal's structure and ground state.", "In rougher runs, whose k-points may differ, another magnetic order lies level with the one that is given, and has a gap in r²SCAN+U that is about 0.4 eV narrower.", "In its magnetic order, a distortion shifts atoms by up to 0.02 Å, which is averaged out in the structure that is given.", "The electrons with a U may settle in several states, and this is the lowest that a search found in this cell."]}, "run_times": {"this_property": ["r²SCAN+U single point with electric field gradients (26 atoms, 147 k-points, spin-polarised): 2.1 min on 16 vCPUs (AMD EPYC).", "r²SCAN+U single point (26 atoms, 147 k-points, spin-polarised): 2.1 min on 16 vCPUs (AMD EPYC).", "Together these used 69 vCPU-minutes."]}}